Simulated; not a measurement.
{"formula": "Hf4PTe5", "space_group": "C2/m", "property": "electric field gradients and quadrupole couplings", "method": {"name": "r²SCAN+rVV10", "program": "dft", "known_error": "In our tests on 74 crystals, 83 quadrupole couplings of various elements lay typically 10% from the measured ones, and within 25% four times in five, though small ones can be far off."}, "notes": ["The gradients are for atoms at rest. Vzz is the tensor's principal value of largest size. A coupling is the size of eQVzz/h, for the isotope's tabulated quadrupole moment Q (Stone, IAEA, INDC(NDS)-0833, 2021). A site's number counts its element's sites in the structure's order.", "Spin–orbit coupling is left out, which can move the gradients at and beside Hf and Te. In our tests it moved some heavy elements' by next to nothing, and Bi's in Bi₂Se₃ by over half."], "caution": "Some of these results are doubtful; see the notes after them.", "structure": {"cell": {"a": 17.335, "b": 3.843, "c": 7.963, "beta": 102.46}, "sites": [["Hf", "4i", 0.149, 0, 0.0723], ["Hf", "4i", 0.4992, 0, 0.2169], ["P", "2a", 0, 0, 0], ["Te", "2c", 0, 0, 0.5], ["Te", "4i", 0.3287, 0, 0.1827], ["Te", "4i", 0.334, 0, 0.6589]], "relaxed_in": "r²SCAN+rVV10", "starting_structure": "a calculated one from the Alexandria database"}, "values": {"sites": {"Hf1": {"Vzz_1e21_V_per_m2": -10.1, "asymmetry": 0.95, "Vzz_axis": "at 84° to its shortest bond (to P)", "isotope": "177Hf", "quadrupole_coupling_size_MHz": 823, "highest_NQR_line_MHz": 159}, "Hf2": {"Vzz_1e21_V_per_m2": -6.19, "asymmetry": 0.66, "Vzz_axis": "towards a neighbouring Te", "isotope": "177Hf", "quadrupole_coupling_size_MHz": 505, "highest_NQR_line_MHz": 103}, "P": {"Vzz_1e21_V_per_m2": -1.31, "asymmetry": 0.07}, "Te1": {"Vzz_1e21_V_per_m2": -23.1, "asymmetry": 0.42}, "Te2": {"Vzz_1e21_V_per_m2": 9.54, "asymmetry": 0.39}, "Te3": {"Vzz_1e21_V_per_m2": -2.78, "asymmetry": 0.65}}}, "ground_state": {"method": "r²SCAN+rVV10", "program": "dft", "energy_above_hull_meV_per_atom": 28, "magnetic_order": "none"}, "notes_on_the_results": {"notes": ["At P, Te1, Te2 and Te3, a coarser mesh of k-points may change the gradient by up to a quarter, or by 0.04 × 10²¹ V/m² where it is small.", "Where the asymmetry is near 1, Vzz's sign and axis say little."]}, "run_times": {"this_property": ["r²SCAN+rVV10 single point with electric field gradients, 2 runs (10 atoms): 32 s (756 k-points) and 60 s (1,728 k-points) on 16 vCPUs (AMD EPYC)."]}}